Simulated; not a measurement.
{"formula": "YMg3Ir", "space_group": "P2_1/m", "property": "optical response and colour of a metal", "method": {"name": "r²SCAN", "program": "dft", "known_error": "In our tests on 21 metals, its reflectance near 633 nm missed the measured one by 4 percentage points in the median, but by 19 to 28 in copper, TiN and AuAl₂, and in an earlier test by 38 in VN."}, "notes": ["The spectrum is that of independent particles, without local fields or spin–orbit coupling. The free electrons' damping isn't calculated, but taken as 0.1 eV. The transitions between bands are smeared by 0.1 eV, and their lifetimes, which would smooth peaks and dips, are left out.", "A reflectance is a flat surface's at normal incidence, and the colour is that of its mirror reflection in daylight. They and ε are means over polarisations. The film is free-standing and has that mean ε, and the sunlight is AM1.5G. The sphere is far smaller than the wavelength, and a value for a range is a mean over photon energy.", "The lowest plasmon is taken as the first energy at which ε₁ rises through zero with an ε₂ under 2, or under 5 if that zero is sharp. The strongest peak of energy loss can lie far higher. Over 8 eV ε₁ often grazes zero, so the plasmon can be many eV wide, and another zero could have counted. Its energy hasn't been tested against measurement."], "values": {"unscreened_plasma_energy_of_free_electrons_eV": 3.99, "least_unscreened_plasma_energy_over_polarisations_eV": 3.54, "polarisation_of_plasmon_and_onset": "in the direction in which the crystal conducts best", "lowest_plasmon_eV": 10.41, "interband_onset_eV": null, "reflectance_percent": {"450 nm": 55, "550 nm": 58, "633 nm": 62, "650 nm": 63}, "permittivity_at_633_nm": {"ε1": -7.5, "ε2": 15}, "interband_ε2": {"0.5 eV": 81, "0.75 eV": 56, "1 eV": 41, "1.25 eV": 29, "1.5 eV": 22, "2 eV": 15, "3 eV": 10, "5 eV": 5.1}, "plasmonic_quality_−ε1/ε2_at_633_nm": 0.5, "colour_CIELAB": {"L*": 81, "a*": 1, "b*": 3, "C*": 4}, "sunlight_absorbed_by_an_opaque_piece_percent": 35, "daylight_through_a_10_nm_film_percent": 30, "width_of_hyperbolic_range_eV": 0.0, "absorption_of_a_small_sphere_in_water_um2_per_um3": {"400 to 700 nm": 21, "700 to 1350 nm": 4.6}, "mean_interband_ε2_from_800_to_2500_nm": 43}, "structure": {"cell": {"a": 5.359, "b": 5.818, "c": 7.297, "beta": 105.52}, "sites": [["Y", "2e", 0.1135, 0.25, 0.4095], ["Mg", "2e", 0.0086, 0.25, 0.8901], ["Mg", "4f", 0.4872, 0.5028, 0.7897], ["Ir", "2e", 0.672, 0.25, 0.5356]], "relaxed_in": "r²SCAN", "starting_structure": "a calculated one from the Alexandria database"}, "ground_state": {"method": "r²SCAN", "program": "dft", "energy_above_hull_meV_per_atom": 40, "magnetic_order": "none"}, "notes_on_the_results": {"notes": ["The free electrons' plasma energy is 3.99 eV (4.6 nearly perpendicular to the ab plane, 3.7 at 3° from a and 3.5 along b). The plasmon is given for light polarised in the direction in which the crystal conducts best. With the transitions between bands, the lowest plasmon lies at 10.41 eV, where that polarisation's ε₁ rises through zero and ε₂, with the free electrons' part, is 1.0.", "For light polarised in the direction in which the crystal conducts best, the ε₂ of the transitions between bands is already over 1 at 0.3 eV, the lowest energy that is looked at, so no onset is given. A clear window, in which it stays under 1 just above the plasmon, is looked for only where the plasmon lies under 5 eV.", "At 633 nm, depending on the polarisation, the reflectance runs from 59 to 66%, a contrast of 7 points.", "The absorption of a small sphere of it in water has no strong, clear peak between 0.5 and 5 eV, but rises to 105 μm² per μm³ by 5 eV. The sphere's plasmon needs ε₁ near −3.5 and a small ε₂."]}, "run_times": {"this_property": ["r²SCAN single point with independent-particle optics (10 atoms, 270 k-points, 135-point k-mesh for the optics, 143 bands, k·p interpolation between the k-points): 97 s on 4 vCPUs (AMD EPYC)."]}}